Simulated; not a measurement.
{"material": "3 layers of BN, stacked as Ab Bc Ab, with added electrons or holes", "series": ["3 layers of BN, stacked as Ab Bc Ab: the density of added electrons changes"], "method": "Plane-wave PAW DFT in VASP, for free-standing layers, in r²SCAN+rVV10, rev-vdW-DF2, rev-vdW-DF2 with spin–orbit coupling and LDA at 550 eV and 36×36 k-points. Each method's structures were relaxed with no field or carriers, and their atoms are held, so only the electrons respond. Electrons are added, or for a negative density taken away, with Fermi–Dirac fillings at 300 K and a truncated Coulomb interaction. So their field is the same on both sides, as between two distant, equal gates. A point is null where that field would pull the electrons out into the vacuum. Energies are the electrons' free energies. There is no magnetism, and spin–orbit coupling only where it's named, though it can decide which valleys the carriers fill. VASP's BRMIX warning comes at the first mixing, since the runs start from neutral atoms. Each layer's type of structure is assumed, and it may never have been made in that form. The FFT grids are set by hand, so that compared runs share them, and VASP warns wherever one is under its accurate size.", "definitions": "A stacking's letters are its planes' sites from the bottom, with capitals for the anions and a space between layers. The potential's step is the electrostatic potential in the vacuum above less that below, and so is positive where the dipole points up. With carriers, each side's sloping potential is carried on to the plane midway between the outermost atoms. Each list runs over the stated points.", "known_errors": ["Against measurements, r²SCAN+rVV10's mean absolute error, as a share of their mean, is 38% for the steps of MoS₂'s and WSe₂'s bilayers with up to 5×10¹² carriers/cm² (Deb et al., arXiv:2206.12215; 9 values, mostly too high; 82% in changes between like cases, with 8 of 13 the right way; mark missed). The marks are our own, and were set beforehand. In rev-vdW-DF2 with spin–orbit coupling the error is 52%, with 13 of those changes the right way. Those devices had one gate, where this calculation has two, and their authors warn that the probe underestimates the step under a gate.", "With the atoms held, the lattice's own response is missing."], "added_electrons_1e13_per_cm2": [-3, -1, -0.3, 0], "stack": {"potential's_step_mV": {"r²SCAN+rVV10": [0.0, 0.0, 0.0, 0.0], "rev-vdW-DF2": [0.0, 0.0, 0.0, 0.0], "rev-vdW-DF2 with spin–orbit coupling": [0.0, 0.0, 0.0, 0.0], "LDA": [0.0, 0.0, 0.0, 0.0]}, "carriers'_share_on_each_layer_from_the_bottom": {"r²SCAN+rVV10": [[0.46, 0.07, 0.46], [0.46, 0.08, 0.46], [0.46, 0.09, 0.46], null], "rev-vdW-DF2": [[0.47, 0.07, 0.47], [0.46, 0.07, 0.46], [0.46, 0.07, 0.46], null], "rev-vdW-DF2 with spin–orbit coupling": [[0.47, 0.07, 0.47], [0.46, 0.07, 0.46], [0.46, 0.07, 0.46], null], "LDA": [[0.46, 0.07, 0.46], [0.46, 0.07, 0.46], [0.46, 0.08, 0.46], null]}, "Fermi_level_over_the_carriers'_band_edge_meV": {"r²SCAN+rVV10": [-5.0, 31.0, 64.0, null], "rev-vdW-DF2": [-7.0, 29.0, 63.0, null], "rev-vdW-DF2 with spin–orbit coupling": [-7.0, 29.0, 63.0, null], "LDA": [-8.0, 28.0, 61.0, null]}}, "r²SCAN+rVV10_structure_of_the_stack": {"cell_A": [[2.1632, -1.2489, 0.0], [2.1632, 1.2489, 0.0], [0.0, 0.0, 21.0]], "fractional_positions": {"N": "0.0000 0.0000 0.3438; 0.3333 0.3333 0.5000; 0.0000 0.0000 0.6562", "B": "0.3333 0.3333 0.3439; 0.6667 0.6667 0.5000; 0.3333 0.3333 0.6561"}}, "run_times": ["r²SCAN+rVV10 relaxation in VASP, 3 runs (2 to 6 atoms): 38 to 418 s each on 8 vCPUs (AMD EPYC).", "r²SCAN+rVV10 single point with carriers in VASP, 4 runs (6 atoms): 118 to 182 s each on 32 vCPUs (AMD EPYC, Intel Xeon).", "rev-vdW-DF2 relaxation in VASP, 2 runs (2 to 6 atoms): 56 to 306 s each on 8 vCPUs (AMD EPYC).", "rev-vdW-DF2 single point with carriers in VASP, 4 runs (6 atoms): 58 to 254 s each on 32 vCPUs (AMD EPYC).", "rev-vdW-DF2 single point with carriers and spin–orbit coupling in VASP, 4 runs (6 atoms): 346 to 732 s each on 32 vCPUs (AMD EPYC, Intel Xeon).", "LDA relaxation in VASP, 2 runs (2 to 6 atoms): 17 to 188 s each on 8 vCPUs (AMD EPYC).", "LDA single point with carriers in VASP, 4 runs (6 atoms): 32 to 49 s each on 32 vCPUs (AMD EPYC, Intel Xeon)."]}